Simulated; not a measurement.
{"formula": "Ca2Cu5Zn5", "space_group": "Pmmm", "property": "relaxed structure and formation energy", "method": {"name": "r²SCAN", "program": "dft", "known_error": "On alloys and other crystals with few anions or none in our tests, it missed measured formation enthalpies by 0.05 eV per atom and volumes by 1.5% on average. Its competing phases and elements may have used any of our builds. Put on one zero, their energies agreed within 0.13 meV per atom in nine of ten, but about one magnetic run in fifty ended in another state."}, "notes": ["A learned potential took the relaxation's first steps, and DFT finished it. No distortion of lower symmetry was looked for, except any that an order of spins or orbitals brings, so the crystal may be unstable against one.", "The hull is built from a list of measured and predicted phases of these elements, in the same method. Most of those were relaxed by a learned potential and then loosely by DFT, which in a few left the potential's cell as it was.", "In our tests the cohesive energies of 22 transition metals missed by 0.4 eV per atom on average, and a compound carries its elements' errors in proportion.", "The states at the Fermi level are averaged over about 0.1 eV.", "A label such as Ca1 counts that element's sites, in the structure's order.", "The formation energy is relative to fcc Ca, fcc Cu and hcp Zn."], "structure": {"cell": {"a": 4.059, "b": 5.174, "c": 9.059}, "sites": [["Ca", "1a", 0, 0, 0], ["Ca", "1g", 0, 0.5, 0.5], ["Cu", "1d", 0.5, 0, 0.5], ["Cu", "4v", 0.5, 0.2479, 0.2511], ["Zn", "1f", 0.5, 0.5, 0], ["Zn", "2q", 0, 0, 0.3333], ["Zn", "2r", 0, 0.5, 0.1737]], "relaxed_in": "r²SCAN", "before_relaxation": {"source": "a calculated one from the Alexandria database", "space_group": "Pmmm", "cell": {"a": 4.116, "b": 5.257, "c": 9.154}, "sites": [["Ca", "1a", 0, 0, 0], ["Ca", "1g", 0, 0.5, 0.5], ["Cu", "1d", 0.5, 0, 0.5], ["Cu", "4v", 0.5, 0.2476, 0.251], ["Zn", "1f", 0.5, 0.5, 0], ["Zn", "2q", 0, 0, 0.3329], ["Zn", "2r", 0, 0.5, 0.1751]]}}, "values": {"formation_energy_eV_per_atom": -0.215, "energy_above_hull_meV_per_atom": 4, "cohesive_energy_eV_per_atom": 2.8, "band_gap_eV": 0.0, "states_at_fermi_level_per_eV_per_atom": 0.36, "unenhanced_sommerfeld_coefficient_mJ_per_K2_per_mol_of_atoms": 0.84, "density_g_per_cm3": 6.33, "volume_Å3_per_atom": 15.85, "magnetic_order": "none", "dimensions_of_bonding": 3, "is_polar": false, "nearest_neighbours_Å": {"Cu–Zn": 2.51, "Zn–Zn": 2.57, "Ca–Zn": 2.96}, "neighbours": {"Ca1": "10 Zn (2 at 3.02, 4 at 3.03 and 4 at 3.29 Å) and 8 Cu at 3.31 Å", "Ca2": "6 Zn (2 at 2.96 and 4 at 3.00 Å) and 12 Cu (4 at 3.29 and 8 at 3.30 Å)", "Cu1": "4 Zn at 2.53 Å, 4 Cu at 2.59 Å and 4 Ca at 3.29 Å [icosahedron]", "Cu2": "5 Zn (4 at 2.51 and 1 at 2.62 Å), 3 Cu (1 at 2.57, 1 at 2.59 and 1 at 2.61 Å) and 4 Ca (2 at 3.30 and 2 at 3.31 Å) [icosahedron]", "Zn1": "4 Zn at 2.57 Å, 4 Cu at 2.62 Å and 4 Ca at 3.29 Å [icosahedron]", "Zn2": "6 Cu (4 at 2.51 and 2 at 2.53 Å), 3 Zn (2 at 2.96 and 1 at 3.02 Å) and 3 Ca (2 at 3.00 and 1 at 3.02 Å)", "Zn3": "4 Cu at 2.51 Å, 5 Zn (2 at 2.57, 2 at 2.96 and 1 at 3.15 Å) and 3 Ca (1 at 2.96 and 2 at 3.03 Å)"}, "lowest_mixture_of_other_formulas": [{"formula": "CaCu2Zn3", "space_group": "P6/mmm", "share_of_atoms": 0.667, "formation_energy_eV_per_atom": -0.239, "structure_is_from": "Alexandria"}, {"formula": "Ca2Cu7Zn3", "space_group": "P2/m", "share_of_atoms": 0.333, "formation_energy_eV_per_atom": -0.181, "structure_is_by_analogy": true}], "energy_above_that_mixture_meV_per_atom": 4}, "notes_on_the_results": {"notes": ["Another structure of this formula, one from Alexandria in space group Pmmm too, lies 4 meV per atom below the crystal, which counts as a tie, and has nearly the same volume.", "No lower state came from starting with parallel spins."]}, "run_times": {"relaxation_and_ground_state": ["The learned potential PET-MAD, first guess at the structure, which DFT may not use (12 atoms): 11 s on 4 vCPUs (AMD EPYC).", "r²SCAN single point, 5 runs (12 atoms): from 12 s (48 k-points, spin-polarised) to 33 s (448 k-points) on 4 vCPUs, summing to 1.7 min.", "r²SCAN relaxation, 2 runs (12 atoms, 4 steps): 6 s (210 k-points) and 15 s (448 k-points) on 16 vCPUs (AMD EPYC).", "r²SCAN single point with band energies (12 atoms, 252 k-points, bands at 225 k-points): 18 s on 16 vCPUs (Intel Xeon).", "Together these used 18 vCPU-minutes."]}}